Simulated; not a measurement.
{"formula": "LiTaO3", "space_group": "P4mm", "property": "Bader charges", "method": {"name": "r²SCAN, with Bader's analysis of the density", "program": "our DFT code", "known_error": "In our tests on over 100 crystals, our DFT code's and VASP's mean charges of an element differed by 0.01 e in the median, and by about 0.3 e at most, in perchlorates, where our DFT code's match a calculation with all the electrons."}, "notes": ["Sites are numbered by element in the order of the structure's list, and are given only where an element's atoms differ by 0.05 e or more.", "A Bader charge is not an oxidation state: in a salt it's usually smaller, and in an alloy it also counts how the atoms share the space.", "Our own script averages the atoms' charges, and gives any maximum of the density on a bond between two like atoms of a non-metal or metalloid to those atoms.", "The values leave out spin–orbit coupling.", "The remaining notes are on the crystal's structure and ground state.", "The gap in r²SCAN is typically 20 to 30% too narrow, by our tests."], "structure": {"cell": {"a": 3.916, "c": 4.022}, "sites": [["Li", "1a", 0, 0, 0], ["Ta", "1b", 0.5, 0.5, 0.2644], ["O", "1b", 0.5, 0.5, 0.7168], ["O", "2c", 0.5, 0, 0.1911]], "relaxed_in": "r²SCAN", "starting_structure": "a calculated one from the Open Quantum Materials Database"}, "values": {"mean_charges_e": {"Li": 0.92, "Ta": 3.03, "O": -1.32}, "charges_of_unlike_sites_e": {"O1": -1.23, "O2": -1.36}, "mean_basin_volumes_Å3": {"Li": 3.8, "Ta": 9.2, "O": 16.1}}, "ground_state": {"method": "r²SCAN", "program": "our DFT code", "energy_above_hull_meV_per_atom": 93, "magnetic_order": "none"}, "notes_on_the_results": {"notes": ["The remaining notes are on the crystal's structure and ground state.", "The crystal lies 93 meV per atom above another structure of this formula, a measured one (COD 2101846) in space group R3c."]}, "run_times": {"this_property": ["Our DFT code, r²SCAN single point with Bader charges (5 atoms, 588 k-points): 8 s on 4 vCPUs (AMD EPYC)."]}}